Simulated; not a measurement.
{"formula": "LaFe4Zn8", "space_group": "I4/mmm", "property": "relaxed structure and formation energy", "method": {"name": "r²SCAN", "program": "dft", "known_error": "On magnetic metals in our tests, it missed measured formation enthalpies by 0.08 eV per atom and volumes by 2% on average. Its competing phases and elements may have used any of our builds. Put on one zero, their energies agreed within 0.13 meV per atom in nine of ten, but about one magnetic run in fifty ended in another state."}, "notes": ["A learned potential took the relaxation's first steps, and DFT finished it. No distortion of lower symmetry was looked for, except any that an order of spins or orbitals brings, so the crystal may be unstable against one.", "The hull is built from a list of measured and predicted phases of these elements, in the same method. Most of those were relaxed by a learned potential and then loosely by DFT, which in a few left the potential's cell as it was.", "In our tests the cohesive energies of 22 transition metals missed by 0.4 eV per atom on average, and a compound carries its elements' errors in proportion.", "The states at the Fermi level are averaged over about 0.1 eV.", "A label such as Zn1 counts that element's sites, in the structure's order.", "Our list of phases has no other structure of this formula, so none was compared.", "r²SCAN puts the magnetic metals Cr, Fe and Co too low in energy beside many of their compounds, so one that has been made can seem unstable, most of all where that element is among its competing phases. In our tests, the formation energies of CoSb, Co₂P, Zr₂Co, HfCo₂, FeGe, FeSi and Cr₃Si lay about 0.1 to 0.2 eV per atom above measured ones, but those of Pt's alloys with Cr or Fe (CrPt₃, FePt, FePt₃ and Fe₃Pt) lay about as far below.", "r²SCAN can give a metal moments that are too large, or that the real one lacks, and can choose the wrong order."], "caution": "Some of these results are doubtful; see the notes after them.", "structure": {"cell": {"a": 8.9, "c": 4.977}, "sites": [["La", "2a", 0, 0, 0], ["Fe", "8f", 0.25, 0.25, 0.25], ["Zn", "8i", 0.3473, 0, 0], ["Zn", "8j", 0.263, 0.5, 0]], "relaxed_in": "r²SCAN", "before_relaxation": {"source": "a guess, made by putting other elements into a known structure and scaling its cell", "space_group": "I4/mmm", "cell": {"a": 8.79, "c": 5.125}, "sites": [["La", "2a", 0, 0, 0], ["Fe", "8f", 0.25, 0.25, 0.25], ["Zn", "8i", 0.3462, 0, 0], ["Zn", "8j", 0.2724, 0.5, 0]]}}, "values": {"formation_energy_eV_per_atom": -0.069, "energy_above_hull_meV_per_atom": 141, "cohesive_energy_eV_per_atom": 2.71, "band_gap_eV": 0.0, "states_at_fermi_level_per_eV_per_atom": 0.5, "unenhanced_sommerfeld_coefficient_mJ_per_K2_per_mol_of_atoms": 1.19, "density_g_per_cm3": 7.46, "volume_Å3_per_atom": 15.16, "magnetic_order": "antiferromagnetic", "kind_of_order_is_decided_in_this_method": true, "net_moment_μB_per_formula_unit": 0.0, "dimensions_of_bonding": 3, "is_polar": false, "nearest_neighbours_Å": {"Fe–Fe": 2.49, "Fe–Zn": 2.55, "Zn–Zn": 2.68, "La–Zn": 3.09}, "neighbours": {"La": "12 Zn (4 at 3.09 and 8 at 3.26 Å) and 8 Fe at 3.38 Å", "Fe": "2 Fe at 2.49 Å, 8 Zn (4 at 2.55 and 4 at 2.69 Å) and 2 La at 3.38 Å [icosahedron]", "Zn1": "9 Zn (5 at 2.68 to 2.72 and 4 at 3.14 Å), 4 Fe at 2.69 Å and 1 La at 3.09 Å", "Zn2": "4 Fe at 2.55 Å, 6 Zn (2 at 2.68, 2 at 2.71 and 2 at 2.98 Å) and 2 La at 3.26 Å [distorted icosahedron]"}, "lowest_mixture_of_other_formulas": [{"formula": "La2Zn17", "space_group": "R-3m", "share_of_atoms": 0.418, "formation_energy_eV_per_atom": -0.298, "structure_is_from": "the Materials Project"}, {"formula": "Fe", "share_of_atoms": 0.308}, {"formula": "La3Zn22", "space_group": "I4_1/amd", "share_of_atoms": 0.275, "formation_energy_eV_per_atom": -0.314, "structure_is_from": "the Materials Project"}], "energy_above_that_mixture_meV_per_atom": 141}, "notes_on_the_results": {"notes": ["The formation energy is relative to double hcp La, ferromagnetic bcc Fe and hcp Zn.", "In its magnetic order, a distortion shifts atoms by up to 0.01 Å, which is averaged out in the structure that is given."]}, "run_times": {"relaxation_and_ground_state": ["The learned potential PET-OMat, first guess at the structure, which DFT may not use (13 atoms): 8 s on 4 vCPUs (Intel Xeon).", "r²SCAN single point, 3 runs (13 atoms): from 12 s (256 k-points, light settings) to 27 s (45 k-points, spin-polarised) on 4 vCPUs (AMD EPYC), summing to 60 s.", "r²SCAN single point, 12 runs (spin-polarised): from 9 s to 35 s (both of those: 26 atoms, 128 k-points, light settings) on 16 vCPUs, summing to 4.1 min.", "r²SCAN relaxation, 3 runs (spin-polarised): from 19 s (13 atoms, 180 k-points, 5 steps) to 52 s (26 atoms, 100 k-points, 6 steps) on 16 vCPUs, summing to 1.7 min.", "r²SCAN single point with band energies (26 atoms, 224 k-points, bands at 128 k-points, spin-polarised): 1.7 min on 16 vCPUs (AMD EPYC).", "Together these used 2.1 vCPU-hours."]}}